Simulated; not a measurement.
{"formula": "Rb2Pt(H2O2)(CN)4", "space_group": "C2/c", "property": "elastic stiffness", "method": {"name": "r²SCAN, from the stresses under strains of about 1% with the atoms relaxed, at 0 K", "program": "dft", "known_error": "In our tests of r²SCAN on semiconductors and insulators without moments, the bulk modulus was typically 6% from the measured one (167 crystals), and the shear modulus 4%, mostly too high (57)."}, "notes": ["The constants are the independent ones, in Voigt's notation, with x along a and y in the plane of a and b.", "The first three moduli are a polycrystal's, as Hill's means of Reuss's and Voigt's bounds, and they give the sound speeds and the Debye temperature. The hydrostatic bulk modulus is a single crystal's, in the limit of zero pressure. The minimum conductivity is Cahill's estimate of what vibrations alone would carry in the same solid fully disordered, at high temperature, and isn't the crystal's.", "An elastically stable crystal can still have unstable vibrations.", "The values leave out spin–orbit coupling.", "The remaining notes are on the crystal's structure and ground state.", "In our tests on compounds of Rh, Ir, Pd, Pt or Au with oxygen or a halogen, the gap in r²SCAN was typically 30 to 50% narrower than HSE06's, which may itself be too wide.", "With spin–orbit coupling a gap in r²SCAN is usually too narrow, so it needn't be nearer the real one than the gap without."], "caution": "Some of these results are doubtful; see the notes after them.", "values": {"bulk_modulus_GPa": 15.9, "shear_modulus_GPa": 7.4, "young_modulus_GPa": 19.2, "poisson_ratio": 0.3, "elastically_stable": true, "elastic_constants_GPa": {"C11": 33.1, "C12": 19.5, "C13": 8.5, "C22": 44.1, "C23": 13.7, "C33": 13.4, "C44": 6.0, "C55": 7.9, "C66": 9.7, "C15": 1.2, "C25": -1.9, "C35": -0.9, "C46": 0.3}, "density_g_per_cm3": 3.34, "hydrostatic_bulk_modulus_GPa": 12.4, "bulk_modulus_bounds_GPa": [12.4, 19.3], "shear_modulus_bounds_GPa": [6.8, 8.0], "universal_anisotropy_index": 1.4, "bulk_over_shear_modulus": 2.15, "young_moduli_along_x_y_z_GPa": [23.2, 25.5, 8.9], "linear_compressibilities_along_x_y_z_per_TPa": [15.3, -6.1, 71.4], "longitudinal_sound_speed_km_per_s": 2.78, "transverse_sound_speed_km_per_s": 1.49, "mean_sound_speed_km_per_s": 1.66, "debye_temperature_K": 193, "minimum_lattice_thermal_conductivity_W_per_m_K": 0.49}, "structure": {"cell": {"a": 13.629, "b": 11.602, "c": 6.606, "beta": 106.33}, "sites": [["Rb", "8f", 0.1714, 0.3552, 0.2102], ["Pt", "4a", 0, 0, 0], ["C", "8f", 0.0508, 0.1605, 0.5252], ["C", "8f", 0.1415, 0.0605, 0.0835], ["O", "8f", 0.0553, 0.4403, 0.7865], ["N", "8f", 0.0785, 0.2558, 0.5372], ["N", "8f", 0.2243, 0.0975, 0.1326], ["H", "8f", 0.0725, 0.38, 0.6963]], "relaxed_in": "r²SCAN", "starting_structure": "a calculated one from the Open Quantum Materials Database"}, "ground_state": {"method": "r²SCAN", "program": "dft", "energy_above_hull_meV_per_atom": 309, "magnetic_order": "none"}, "notes_on_the_results": {"notes": ["The crystal is so anisotropic that its polycrystal's bulk modulus, and what follows from that, is only a rough guide."]}, "run_times": {"this_property": ["r²SCAN relaxation in a fixed cell for the elastic constants, 9 runs (30 atoms, 40 k-points): from 14 s (3 steps) to 32 s (6 steps) on 16 vCPUs, summing to 3.6 min."]}}